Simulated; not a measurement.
{"formula": "Ac2Ta2O7Cl2", "space_group": "C2/m", "property": "spin–orbit splittings at the band edges", "method": {"name": "r²SCAN with spin–orbit coupling", "program": "dft", "known_error": "In our tests on 11 semiconductors with no atom heavier than tellurium, r²SCAN's split-off energies were typically 5% under the measured ones (in Carrier and Wei, arXiv:cond-mat/0403409), while its gaps are usually too narrow, and its spin splittings have had only one test against measurement (Sakano et al., arXiv:1205.3005)."}, "notes": ["The bands, and so the gap, were made self-consistent with spin–orbit coupling, with no atom moved.", "The crystal has an inversion, which with time reversal keeps every level twofold, so no band's spins are split.", "Coordinates of k are in the reciprocal axes of the conventional cell.", "The remaining notes are on the crystal's structure and ground state.", "In a wide-gap oxide of Ti, V, Nb, Ta, Mo or W, the gap in r²SCAN is typically 0 to 15% below the measured edge of absorption, by our tests."], "structure": {"cell": {"a": 15.77, "b": 4.001, "c": 7.088, "beta": 112.62}, "sites": [["Ac", "4i", 0.3134, 0, 0.3344], ["Ta", "4i", 0.0328, 0, 0.29], ["O", "2a", 0, 0, 0], ["O", "4i", 0.0768, 0, 0.649], ["O", "4i", 0.1667, 0, 0.4185], ["O", "4i", 0.4611, 0, 0.6776], ["Cl", "4i", 0.3244, 0, 0.9272]], "relaxed_in": "r²SCAN", "starting_structure": "a guess, made by putting other elements into another crystal's structure, and relaxing or resizing it with learned potentials"}, "values": {"r²SCAN_gap_without_the_coupling_eV": 3.42, "r²SCAN_gap_with_the_coupling_eV": 3.36, "valence_top_at": "near k = (0.14, 0.49, 0.04)", "conduction_bottom_at": "zone-boundary point k = (1, 0, −0.5)", "valence_spin_splitting_meV": 0, "valence_spin_splitting_coefficient_α_eV_Å": 0, "conduction_spin_splitting_meV": 0, "conduction_spin_splitting_coefficient_α_eV_Å": 0}, "ground_state": {"method": "r²SCAN", "program": "dft", "energy_above_hull_meV_per_atom": 23, "magnetic_order": "none"}, "notes_on_the_results": {"notes": ["Without the coupling, neither edge is a threefold level that lies clear of the other bands, so no split-off energy is given."]}, "run_times": {"this_property": ["r²SCAN+SOC single point with band energies (13 atoms, 48 k-points, with a search for the band edges over many further k-points): 2.6 min on 16 vCPUs (AMD EPYC)."]}}